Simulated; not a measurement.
{"formula": "TiVMoCo", "space_group": "P4mm", "property": "electric field gradients and quadrupole couplings", "method": {"name": "r²SCAN", "program": "dft", "known_error": "In our tests on 74 crystals, none a known magnet or with a U, 83 quadrupole couplings lay typically 10% from the measured ones, but small ones can be far off, and in four salts with nearly degenerate d orbitals Fe's Mössbauer splittings were mostly 1.6 to 3 times too large."}, "notes": ["The gradients are for atoms at rest. Vzz is the tensor's principal value of largest size. A coupling is the size of eQVzz/h, for the isotope's tabulated quadrupole moment Q (Stone, IAEA, INDC(NDS)-0833, 2021).", "The gradients are those of the magnetic state, whose order, uneven filling of the orbitals or slight distortion can give a site a gradient or an asymmetry that the structure's symmetry forbids. Where it makes a site's atoms differ, the largest is given. An NQR line leaves out the hyperfine field of that order, which would split it.", "The remaining notes are on the crystal's structure and ground state.", "r²SCAN puts the magnetic metals Cr, Fe and Co too low in energy beside many of their compounds, so one that has been made can seem unstable, most of all where that element is among its competing phases.", "r²SCAN can give a metal moments that are too large, or that the real one lacks, and can choose the wrong order."], "caution": "Some of these results are doubtful; see the notes after them.", "structure": {"cell": {"a": 3.049, "c": 5.98}, "sites": [["Ti", "1a", 0, 0, 0], ["V", "1a", 0, 0, 0.4902], ["Mo", "1b", 0.5, 0.5, 0.7293], ["Co", "1b", 0.5, 0.5, 0.2472]], "relaxed_in": "r²SCAN", "starting_structure": "a calculated one from the Alexandria database"}, "values": {"sites": {"Ti": {"Vzz_1e21_V_per_m2": 1.03, "asymmetry": 0.0, "isotope": "49Ti", "quadrupole_coupling_size_MHz": 6.17, "highest_NQR_line_MHz": 1.32}, "V": {"Vzz_1e21_V_per_m2": 1.24, "asymmetry": 0.0, "Vzz_axis": "along c", "isotope": "51V", "quadrupole_coupling_size_MHz": 1.56, "highest_NQR_line_MHz": 0.335}, "Mo": {"Vzz_1e21_V_per_m2": 5.22, "asymmetry": 0.0, "isotope": "95Mo", "quadrupole_coupling_size_MHz": 2.78, "highest_NQR_line_MHz": 0.833}, "Co": {"Vzz_1e21_V_per_m2": -4.12, "asymmetry": 0.0, "isotope": "59Co", "quadrupole_coupling_size_MHz": 41.9, "highest_NQR_line_MHz": 8.97}}}, "ground_state": {"method": "r²SCAN", "program": "dft", "energy_above_hull_meV_per_atom": 115, "magnetic_order": "antiferromagnetic", "kind_of_order_is_decided_in_this_method": false}, "notes_on_the_results": {"notes": ["By Löwdin's projections, V's d orbitals hold 3.91 electrons, and dxy + dx²−y² − (dxz + dyz)/2 − dz² is +0.04, with z along the axis of Vzz. These counts move charge from anions to cations, so they compare only between sites with like neighbours, and to about 0.03 electron. A positive imbalance makes Vzz more positive, but uneven p orbitals, which aren't counted, often outweigh it.", "At Ti, Mo and Co, a coarser mesh of k-points may change the gradient by up to a quarter, or by 0.04 × 10²¹ V/m² where it is small.", "The remaining notes are on the crystal's structure and ground state.", "The magnetic order is undecided, since the lowest states are too close to rank with confidence."]}, "run_times": {"this_property": ["r²SCAN single point with electric field gradients, 2 runs (8 atoms, spin-polarised): 64 s (1,734 k-points) and 2.1 min (3,610 k-points) on 16 vCPUs (Intel Xeon).", "r²SCAN single point (8 atoms, 1,936 k-points, spin-polarised): 55 s on 16 vCPUs (Intel Xeon).", "Together these used 66 vCPU-minutes."]}}